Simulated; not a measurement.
{"formula": "Cs2MnRhH6", "space_group": "P-3m1", "property": "electric field gradients and quadrupole couplings", "method": {"name": "r²SCAN", "program": "dft", "known_error": "In our tests on 74 crystals, none a known magnet or with a U, 83 quadrupole couplings lay typically 10% from the measured ones, but small ones can be far off, and in four salts with nearly degenerate d orbitals Fe's Mössbauer splittings were mostly 1.6 to 3 times too large."}, "notes": ["The gradients are for atoms at rest. Vzz is the tensor's principal value of largest size. A coupling is the size of eQVzz/h, for the isotope's tabulated quadrupole moment Q (Stone, IAEA, INDC(NDS)-0833, 2021).", "Our tests had no ²H.", "The remaining notes are on the crystal's structure and ground state.", "r²SCAN can give a metal moments that are too large, or that the real one lacks, and can choose the wrong order."], "caution": "Some of these results are doubtful; see the notes after them.", "values": {"sites": {"Cs": {"Vzz_1e21_V_per_m2": 7.39, "asymmetry": 0.13, "isotope": "133Cs", "quadrupole_coupling_size_MHz": 0.613, "highest_NQR_line_MHz": 0.131}, "Mn": {"Vzz_1e21_V_per_m2": -10.4, "asymmetry": 0.02, "Vzz_axis": "along c", "isotope": "55Mn", "quadrupole_coupling_size_MHz": 82.8, "highest_NQR_line_MHz": 24.8}, "Rh": {"Vzz_1e21_V_per_m2": 0.39, "asymmetry": 0.47}, "H": {"Vzz_1e21_V_per_m2": 0.62, "asymmetry": 0.62, "isotope": "2H", "quadrupole_coupling_size_MHz": 0.043, "highest_NQR_line_MHz": 0.039}}}, "structure": {"cell": {"a": 6.431, "c": 5.075}, "sites": [["Cs", "2d", "1/3", "2/3", 0.2758], ["Mn", "1a", 0, 0, 0], ["Rh", "1b", 0, 0, 0.5], ["H", "6i", 0.1209, 0.8791, 0.7155]], "relaxed_in": "r²SCAN", "starting_structure": "a calculated one, made by putting other elements into a structure from the Materials Project or the Crystallography Open Database and relaxing it with the learned potential PET-OMat"}, "ground_state": {"method": "r²SCAN", "program": "dft", "energy_above_hull_meV_per_atom": 45, "magnetic_order": "ferrimagnetic"}, "notes_on_the_results": {"notes": ["Among the atoms of Mn, Vzz lies along 2 different directions.", "By Löwdin's projections, Mn's d orbitals hold 5.29 electrons, and dxy + dx²−y² − (dxz + dyz)/2 − dz² is −0.13, with z along the axis of Vzz. These counts move charge from anions to cations, so they compare only between sites with like neighbours, and to about 0.03 electron. A positive imbalance makes Vzz more positive, but uneven p orbitals, which aren't counted, often outweigh it.", "At Cs, Rh and H, a coarser mesh of k-points may change the gradient by up to a quarter, or by 0.04 × 10²¹ V/m² where it is small.", "The gradients are those of the magnetic state, whose order, uneven filling of the orbitals or slight distortion can give a site a gradient or an asymmetry that the structure's symmetry forbids. Where it makes a site's atoms differ, the largest is given. Vzz runs from −10.4 to −8.8 at Mn, from +6.78 to +7.39 at Cs and from +0.55 to +0.62 at H. An NQR line leaves out the hyperfine field of that order, which would split it.", "The remaining notes are on the crystal's structure and ground state.", "In its magnetic order, a distortion strains the crystal by up to 0.4% and shifts atoms by up to 0.04 Å, which is averaged out in the structure that is given."]}, "run_times": {"this_property": ["r²SCAN single point with electric field gradients, 2 runs (20 atoms, spin-polarised): 48 s (256 k-points) and 80 s (560 k-points) on 16 vCPUs (AMD EPYC).", "r²SCAN single point (20 atoms, 288 k-points, spin-polarised): 71 s on 16 vCPUs (AMD EPYC).", "Together these used 53 vCPU-minutes."]}}